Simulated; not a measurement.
{"property": "core-level binding energies and their shifts (XPS)", "molecule": "P(NMe2)3", "molecule_name": "tris(dimethylamino)phosphine", "structure_from": "One conformer of a single free molecule, which r²SCAN+rVV10 in our DFT code relaxed from the learned potential OrbMol's. Some such vapours are largely dimers, and some of these compounds may never have been made.", "series": ["Core levels of compounds of P, as free molecules, changing the ligands", "Core levels of the compounds M(NMe2)3, as free molecules, changing the central atom M"], "definition": "A binding energy is the energy that takes one electron out of that atom's core shell, with the other electrons relaxed and the nuclei held, as in the main line of an X-ray photoelectron spectrum (XPS). It counts from the vacuum level. A shift is this line less the other, so that a positive one is a higher binding energy. Its initial-state part is the change in the depth of the shell's Kohn–Sham level without a hole, and its final-state part is the rest, which is negative where the hole is better screened. Satellites, multiplets and vibrations are left out.", "method": "Plane-wave PAW DFT in VASP 6.6.1, in r²SCAN, HSE06, RPBE and PBEsol, all on that one structure, with a cutoff of 450 eV, real-space projectors, Gaussian smearing of 0.05 eV and a cube 17 Å wide, with the Coulomb kernel cut off. The PAW files are P_GW, C, N_GW and H. Each energy is the difference of two self-consistent total energies, with and without the hole (ΔSCF). The hole is spherical and has no spin, and the rest of the core is frozen. The runs have no spin. The electron leaves the molecule. With a hole the bands' fillings are held, with few or no empty bands, so VASP's warnings of too few bands and of their order are expected. The energy is minimised until a step gains under 3 meV, or for at most 40 steps (twice, if those still gain over 30), in PBEsol from the ground state's orbitals, and then in each other functional from the last one's. That aims at the state which grows out of the ground state, though where the hole pulls an empty level down, electrons can drift into it. Charges are Bader's, from critic2, and count the hole's own. They're only a rough guide to a shift, since a hole makes its atom's basin swell, and the border between two atoms of one element moves easily.", "scale": "The calculation gives only differences, so each functional is made to match one measured line of each element, which no shift depends on: P 2p3/2 at 137.04 eV in PH3 gas (our estimate from the 136.87 eV of Perry et al., 1974, on a later calibration); C 1s at 290.84 eV in CH4 gas (as given by Wang and Chong, 2025); N 1s at 405.52 eV in NH3 gas (as given by Jana and Herbert, 2023).", "known_errors": "Our lab check was on free molecules. r²SCAN missed 90 measured shifts between two gases or two atoms of one by 0.14 eV on average, or 7% of their mean size (HSE06 by 0.16 eV, RPBE by 0.21 eV and PBEsol by 0.17 eV), and by 0.8 at most, and had the right sign in 86 of the 86 of 0.2 eV or more. That met our own marks. On the molecules by which we chose the PAW files, r²SCAN's shifts differed on average from those of all-electron PySCF, whose whole core relaxes, by 0.25 eV for P (7%; 6 molecules; 0.10 eV in the final-state part alone), 0.05 eV for C (1%; 10 molecules; 0.03 eV in the final-state part alone) and 0.04 eV for N (1%; 8 molecules; 0.02 eV in the final-state part alone). A line also depends on its structure: bonds 0.02 Å shorter moved one molecule's Hf 4f by 0.22 eV.", "lines": [{"line": "P 2p3/2", "atom": "P1", "which_is": "P bonded to 3 N", "atoms_like_it_with_itself": 1, "bond_lengths_ang": {"N": [1.7, 1.7, 1.74]}, "binding_energy_eV": {"r²SCAN": 136.37, "HSE06": 136.49, "RPBE": 136.26, "PBEsol": 136.33}, "shifts": [{"from": "free PH3's P bonded to 3 H", "eV": {"r²SCAN": -0.67, "HSE06": -0.55, "RPBE": -0.78, "PBEsol": -0.71}, "initial-state_part_in_r²SCAN_eV": 0.32, "final-state_part_in_r²SCAN_eV": -0.99}], "in_r²SCAN": {"bader_charge_without_and_with_the_hole_e": [2.07, 1.58]}}, {"line": "C 1s", "atom": "C2", "which_is": "C bonded to 3 H and N", "atoms_like_it_with_itself": 6, "bond_lengths_ang": {"H": [1.09, 1.1, 1.1], "N": [1.45]}, "binding_energy_eV": {"r²SCAN": 291.01, "HSE06": 291.03, "RPBE": 290.92, "PBEsol": 290.99}, "shifts": [{"from": "free CH4's C bonded to 4 H", "eV": {"r²SCAN": 0.17, "HSE06": 0.19, "RPBE": 0.08, "PBEsol": 0.15}, "initial-state_part_in_r²SCAN_eV": 1.04, "final-state_part_in_r²SCAN_eV": -0.87}], "in_r²SCAN": {"bader_charge_without_and_with_the_hole_e": [0.33, -0.75], "range_of_the_like_atoms'_initial-state_shifts_from_this_one_eV": [-0.11, 0.02]}}, {"line": "N 1s", "atom": "N3", "which_is": "N bonded to 2 C and P", "atoms_like_it_with_itself": 3, "bond_lengths_ang": {"C": [1.45, 1.45], "P": [1.7]}, "binding_energy_eV": {"r²SCAN": 403.95, "HSE06": 403.97, "RPBE": 403.88, "PBEsol": 404.1}, "shifts": [{"from": "free NH3's N bonded to 3 H", "eV": {"r²SCAN": -1.57, "HSE06": -1.55, "RPBE": -1.64, "PBEsol": -1.42}, "initial-state_part_in_r²SCAN_eV": 0.35, "final-state_part_in_r²SCAN_eV": -1.92}], "in_r²SCAN": {"bader_charge_without_and_with_the_hole_e": [-1.52, -1.32]}}], "agreement_of_the_functionals": {"shifts_whose_sign_they_agree_on": 2, "shifts_whose_sign_they_disagree_on": 0, "other_shifts_within_0.1_eV_of_zero_in_one_or_more": 1, "their_mean_span": "0.19 eV, or 23% of the shifts' mean size"}, "structure": {"about": "In Å. The atoms with lines are numbered.", "atoms": ["P1 0.00 0.00 0.00", "C2 -0.73 -2.46 1.11", "N3 -1.02 -1.34 0.24", "C 1.90 -0.38 -1.87", "N 1.55 -0.50 -0.47", "C 2.37 -1.45 0.25", "H 1.81 -1.34 -2.41", "H 2.93 -0.04 -1.98", "H 1.24 0.35 -2.35", "H 3.43 -1.17 0.17", "H 2.27 -2.47 -0.15", "H 2.09 -1.46 1.30", "C 1.40 1.30 1.89", "N 0.37 0.29 1.67", "C -0.80 0.59 2.50", "H 1.06 2.32 1.64", "H 1.68 1.30 2.95", "H 2.28 1.08 1.30", "H -1.56 -0.17 2.36", "H -0.50 0.59 3.55", "H -1.24 1.57 2.27", "C -1.98 -1.64 -0.80", "H -2.15 -0.75 -1.41", "H -1.65 -2.45 -1.45", "H -2.94 -1.94 -0.36", "H -0.29 -3.30 0.55", "H -0.04 -2.15 1.89", "H -1.65 -2.82 1.58"]}, "run_times": ["the ground state of a molecule in VASP, in PBEsol and then RPBE and then r²SCAN and then HSE06 (28 atoms): 391 s on 16 vCPUs (AMD EPYC).", "a core hole of a molecule in VASP, in PBEsol and then RPBE and then r²SCAN and then HSE06, 3 runs (28 atoms): 183 to 284 s each on 16 vCPUs (AMD EPYC, Intel Xeon)."]}